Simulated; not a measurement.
{"formula": "CsMgAsO4", "space_group": "R-3", "property": "band gap under pressure", "method": {"name": "r²SCAN, from cells of slightly less and more volume with the shape and atoms relaxed, at 0 K", "program": "dft", "known_error": "In our tests of r²SCAN on nine mostly stiff crystals without moments, the gap's dE/d ln V was on average 1.0 eV from the measured one and its dE/dP 7 meV per GPa, though a soft crystal's error per GPa can be many times that."}, "notes": ["The remaining notes are on the crystal's structure and ground state.", "The gap in r²SCAN is typically 20 to 30% too narrow, by our tests."], "structure": {"cell": {"a": 5.099, "c": 31.198}, "sites": [["Cs", "6c", 0, 0, 0.2105], ["Mg", "6c", 0, 0, 0.3351], ["As", "6c", 0, 0, 0.0548], ["O", "6c", 0, 0, 0.1084], ["O", "18f", 0.0057, 0.3206, 0.9627]], "relaxed_in": "r²SCAN", "starting_structure": "a guess, made by putting other elements into another crystal's structure, and relaxing or resizing it with learned potentials"}, "values": {"gap_slope_with_pressure_meV_per_GPa": 88.7, "gap_slope_with_log_volume_eV": -4.05, "least_direct_gap_slope_with_log_volume_eV": -4.33, "hydrostatic_bulk_modulus_GPa": 45.7}, "ground_state": {"method": "r²SCAN", "program": "dft", "energy_above_hull_meV_per_atom": 0, "band_gap_eV": 4.54, "magnetic_order": "none"}, "notes_on_the_results": {"notes": ["With 2% less and more volume (steps of 0.02 in ln V), and the shape and atoms relaxed, the pressure changes by +1.03 and −0.79 GPa, which is a bulk modulus of 45.7 GPa. Each 1% of volume changes a by 0.20% and c by 0.59%.", "The r²SCAN gap changes by +82 meV when squeezed and by −81 meV when stretched, so dE/d ln V is −4.05 eV and dE/dP is 88.7 meV per GPa.", "The least direct gap changes by +89 meV when squeezed and by −84 meV when stretched, so its dE/d ln V is −4.33 eV and its dE/dP is 94.7 meV per GPa."]}, "run_times": {"this_property": ["r²SCAN relaxation in a fixed cell, 7 runs (14 atoms, 200 k-points): from 10 s (4 steps) to 21 s (5 steps) on 16 vCPUs (Intel Xeon), summing to 1.8 min.", "r²SCAN single point with band energies, 3 runs (14 atoms, 49 k-points, bands at 28 k-points): 13 to 16 s each on 4 vCPUs (Intel Xeon), summing to 42 s.", "Together these used 31 vCPU-minutes."]}}